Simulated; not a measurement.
{"formula": "CaBi(AsO4)2", "space_group": "I-4", "property": "orbital make-up of the electronic states", "method": {"name": "r²SCAN, with Löwdin's projections of the states", "program": "our DFT code", "known_error": "In our tests on 61 crystals, our DFT code and VASP agreed within 0.05 eV on a centre and 1 point on a share nine times in ten, but another choice of orbitals often changes a share by 10 to 60% of itself, and typically moves a centre by 0.1 eV, or by 0.3 for an early metal's d and 0.7 for a metal's p."}, "notes": ["Our DFT code projects the states on free atoms' orbitals, made orthogonal by Löwdin's method, and our own script averages over energy, so counts and shares are approximate.", "A shell's centre is the mean energy of the middle 80% of its filled states, over all its element's atoms, and its marks are the means around their 10% and 90% points. Its count includes its share of the bonds, so a formally empty shell has one too.", "What a shell has below the lowest energy that is counted, as in the 2s bands of N, O and F, is left out, so its count can be short.", "Energies are from the Fermi level, and states are counted down to −12 eV, or −17 for Bi 6s and As 4s. A shell may have gaps between its marks, so its centre is a mean and needn't be a level. Weight in a distant band can pull a mark far out, and the centre too.", "Densities of states are of both spins, and are converged to about 5%, except beside narrow peaks and in dips. Those at the Fermi level are averaged over about 0.1 eV, so beside a steep edge they take in its tail.", "The rest of the states lies in shells that aren't named, such as most elements' outer s, or in no orbital, as between the atoms. Most metals' empty p shells aren't projected on, so their neighbours' counts and shares take in part of that weight.", "The empty d shell of Ca is projected on for the shares, and not for the counts.", "The d shell of Ca is wide enough to take in part of the neighbours' states, so its weight at the Fermi level can be too high.", "These states are calculated without spin–orbit coupling, which would split Bi 6p."], "caution": "The crystal's structure or ground state is in some doubt; see the notes after the results.", "structure": {"cell": {"a": 5.021, "c": 11.433}, "sites": [["Ca", "2a", 0, 0, 0], ["Bi", "2c", 0, 0.5, 0.25], ["As", "2b", 0, 0, 0.5], ["As", "2d", 0, 0.5, 0.75], ["O", "8g", 0.1448, 0.247, 0.4205], ["O", "8g", 0.147, 0.7496, 0.8273]], "relaxed_in": "r²SCAN", "starting_structure": "a calculated one from the Alexandria database"}, "values": {"filled_shells": {"Bi 6s": {"electrons_per_atom": 1.7, "centre_eV": -8.39, "lower_mark_eV": -10.4, "upper_mark_eV": -1.0}, "Bi 6p": {"electrons_per_atom": 1.2, "centre_eV": -4.51, "lower_mark_eV": -7.4, "upper_mark_eV": -2.3}, "As 4s": {"electrons_per_atom": 0.5, "centre_eV": -8.5, "lower_mark_eV": -9.8, "upper_mark_eV": -7.2}, "As 4p": {"electrons_per_atom": 1.2, "centre_eV": -4.88, "lower_mark_eV": -5.8, "upper_mark_eV": -3.1}, "O 2p": {"electrons_per_atom": 5.0, "centre_eV": -2.55, "lower_mark_eV": -6.1, "upper_mark_eV": -0.7}}, "states_at_the_fermi_level_per_eV_per_atom": 0.45, "mean_states_per_eV_per_atom_in_ranges_from_the_fermi_level": {"−1.5 to 0 eV": 0.79, "−0.3 to 0 eV": 0.27, "0 to 0.3 eV": 0.27, "0 to 1.5 eV": 0.055}, "shares_at_the_fermi_level_percent": {"O 2p": 78, "Bi 6s": 17, "As 4p": 1, "the rest": 3}, "states_at_the_fermi_level_per_eV_per_atom_of_its_element": {"Ca 3d": 0.023, "Bi 6s": 0.93, "Bi 6p": 0.012, "As 4s": 0.008, "As 4p": 0.035, "O 2p": 0.52}}, "ground_state": {"method": "r²SCAN", "program": "our DFT code", "energy_above_hull_meV_per_atom": 73, "magnetic_order": "none"}, "notes_on_the_results": {"notes": ["Within 1.5 eV of the Fermi level the density of states, per eV and atom and averaged over about 0.1 eV, is highest (1.23) at −0.95 eV. It stays above half of that from −1.48 to −0.38 eV. Within 1.5 eV of the Fermi level it is lowest (0.000) at the upper end of that range.", "The remaining notes are on the crystal's structure and ground state.", "The ground state's Fermi level lies about 0.3 eV below a gap of about 4.3 eV, with 1 hole between them for every 12 atoms.", "By the formula's charges, its Bi has a partly filled s shell, so in the real crystal those ions may split into two valences and open a gap. In our tests BaBiO₃, SrBiO₃ and BiO₂ were metals with one Bi site, but had gaps in lower forms with two."]}, "run_times": {"this_property": ["Our DFT code, r²SCAN single point with density of states, 2 runs (12 atoms, 8×8×8 k-mesh, 14×14×14 k-mesh for the density of states): 51 s to 1.7 min each on 16 vCPUs (Intel Xeon).", "Of these, the runs added for the analysis of the shells (methods run: r²SCAN) used 14 vCPU-minutes.", "Of these, the runs added for the analysis of the Fermi level (methods run: r²SCAN) used 27 vCPU-minutes.", "A calculation may also rest on runs that weren't added for it."]}}